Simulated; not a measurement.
{"material": "amorphous Si₆₁B₂₁P₁₈ oxide", "family": "silicate glasses and oxynitrides", "design": {"base": "Si", "second": "P", "second_percent": 18, "third": "B", "third_percent": 21, "fourth": null, "fourth_percent": 0, "nitrogen": 0}, "nominal_atomic_percent": {"B": 7.04, "O": 66.5, "P": 6.03, "Si": 20.44}, "method": "One cell of this glass, which learned potentials quenched from the melt and DFT then relaxed. One cell's values scatter about the glass's. Springs kept the hot anions from pairing. So fast a quench leaves more disorder than a real glass has, and the composition may really crystallise or unmix. VASP then calculated the cells in r²SCAN+rVV10 at one k-point, without spin. A cell counts as relaxed if no force is over 0.15 eV/Å. A learned potential proposes how the ions follow a strain or a field, and directions in which it slides are pinned. That can leave one cell's modulus a fifth too high. The moduli are Voigt's averages, an upper bound. Neighbours are counted within 1.32 times the cation's usual distance to its three nearest anions, and their means are over the cations. The mean bond length averages each kind of bond's median. The formation energy is from the elements' crystals and molecules, whose runs had their own cutoff and k-meshes, with no correction. The electrons' responses are plain r²SCAN's. The spectrum is of independent electrons on a finer mesh, with the empty bands raised by HSE06's shift. Tauc's line is fitted where α is 30,000 to 200,000 per cm, and no gap is given where it ends well below the cells' lowest transitions. The index is at 633 nm, from ε∞ in a finite field, with that spectrum's dispersion.", "check_against_measurements": {"summary": "Against measurements on dense films and bulk glasses of oxides and oxynitrides, this method's mean error, and its root-mean-square error in a change, were: density 1% low and 5% (45 cases); Young's modulus 18% low and 21% (29 cases); index 1% high and 3% (34 cases); dielectric constant κ 3% low and 37% (76 cases); Tauc gap 13% low and 23% (31 cases, and 1 with no value). Over amorphous materials of all sorts, they were 1% high and 2% for 50 bond lengths, and 1% high and 13% for 53 coordination numbers. No formation energy or thermal conductivity was compared.", "properties": {"density": {"bar": "met", "least_change_taken_as_resolved": "12%"}, "Young's modulus": {"bar": "missed, with an error in a change of 21% (23% among films), against a bar of 11% and 64% for predicting no change", "least_change_taken_as_resolved": "26%"}, "refractive index": {"bar": "missed, with an error in a change of 4.1% among films, against a bar of 3.5% and 19% for predicting no change", "least_change_taken_as_resolved": "7%"}, "dielectric constant κ": {"bar": "missed, with an error in a change of 37% (45% among films), against a bar of 15% and 90% for predicting no change", "least_change_taken_as_resolved": "45%"}, "Tauc gap": {"bar": "missed, with an error in a change of 23%, against a bar of 9% and 39% for predicting no change", "least_change_taken_as_resolved": "26%"}, "mean bond length": {"bar": "missed, with an error in a change of 2.7% among films, against a bar of 2% and 22% for predicting no change", "least_change_taken_as_resolved": "4%"}, "mean coordination number": {"bar": "missed, with an error in a change of 13% (15% among films), against a bar of 10% and 69% for predicting no change", "least_change_taken_as_resolved": "17%"}}}, "atoms_in_the_cell": {"B": 6, "O": 64, "P": 6, "Si": 20}, "density_g_per_cm3": 2.173, "youngs_modulus_gpa": 52.721, "mean_coordination": 3.875, "mean_bond_length_angstrom": 1.564, "formation_energy_ev_per_atom": -2.747, "static_dielectric_constant": 3.925, "refractive_index": 1.463, "tauc_gap_ev": 7.898, "bulk_modulus_gpa": 27.858, "shear_modulus_gpa": 22.253, "electronic_dielectric_constant": 2.119, "hse06_gap_between_levels_at_gamma_ev": 6.646, "failures": [], "structure_from_the_learned_potential": {"cubic_cell_side_angstrom": 11.147, "positions_angstrom": {"B": [[9.481, 8.956, 1.971], [5.286, 7.885, 2.168], [5.392, 4.13, 4.781], [6.838, 9.365, 3.534], [11.081, 1.004, 7.947], [9.891, 4.975, 3.032]], "O": [[5.086, 11.044, 6.433], [10.334, 5.455, 7.953], [3.701, 9.785, 4.683], [9.555, 9.804, 10.246], [10.296, 4.28, 10.108], [2.343, 8.972, 7.808], [6.986, 9.404, 4.855], [1.34, 6.648, 7.914], [6.462, 3.629, 5.572], [1.66, 8.788, 3.348], [10.344, 0.793, 6.807], [8.775, 2.637, 5.616], [5.041, 9.1, 9.941], [2.263, 3.287, 3.759], [5.91, 6.609, 9.673], [3.547, 10.293, 2.154], [7.372, 9.956, 7.122], [6.884, 1.463, 4.432], [4.875, 3.454, 3.771], [9.689, 7.163, 9.65], [2.514, 0.155, 6.527], [9.158, 5.938, 3.668], [5.934, 0.195, 8.906], [6.118, 1.863, 1.271], [1.213, 2.796, 10.773], [9.223, 0.377, 4.435], [3.625, 1.821, 2.044], [1.944, 0.492, 0.651], [3.782, 6.767, 7.0], [11.065, 7.386, 4.47], [4.532, 0.24, 0.043], [3.794, 1.286, 4.596], [4.101, 7.862, 2.882], [8.057, 0.687, 0.039], [9.201, 8.629, 3.254], [7.474, 8.404, 10.743], [8.105, 3.156, 0.317], [8.63, 7.705, 5.624], [3.334, 10.956, 9.002], [1.308, 4.296, 8.619], [10.617, 0.942, 0.069], [6.95, 4.906, 1.853], [0.773, 0.025, 8.412], [0.932, 4.849, 6.163], [9.466, 4.434, 1.852], [6.989, 1.55, 6.946], [8.015, 5.209, 8.664], [0.418, 9.717, 5.399], [4.822, 5.346, 5.145], [10.906, 2.179, 8.598], [7.332, 7.641, 7.719], [8.419, 1.649, 2.29], [9.639, 8.005, 1.014], [9.551, 10.298, 1.667], [2.044, 7.725, 5.501], [7.114, 10.545, 2.846], [5.255, 7.528, 0.867], [6.43, 8.307, 2.767], [0.52, 2.236, 2.126], [5.821, 7.55, 5.79], [8.456, 5.579, 11.033], [11.063, 4.486, 3.514], [5.848, 5.52, 7.346], [0.073, 2.142, 4.693]], "P": [[7.533, 1.848, 0.968], [5.082, 6.342, 6.31], [7.272, 2.315, 5.648], [8.122, 4.636, 1.028], [0.648, 5.259, 7.536], [0.932, 8.525, 4.728]], "Si": [[7.959, 0.606, 3.458], [0.341, 3.362, 9.546], [3.766, 0.001, 5.536], [6.375, 0.024, 7.368], [6.87, 6.281, 8.415], [3.259, 9.176, 3.255], [9.086, 8.271, 10.637], [9.441, 7.4, 4.286], [9.471, 10.992, 0.189], [0.801, 1.626, 0.662], [9.99, 1.435, 5.398], [4.721, 10.675, 9.771], [0.684, 3.07, 3.506], [3.62, 2.457, 3.509], [5.943, 7.921, 10.614], [2.345, 7.564, 7.076], [3.459, 0.449, 1.212], [9.417, 5.526, 9.477], [7.302, 8.486, 6.251], [2.195, 10.584, 7.936]]}}, "structure_relaxed_by_dft": {"cubic_cell_side_angstrom": 11.195, "positions_angstrom": {"B": [[9.497, 9.004, 1.989], [5.316, 7.933, 2.185], [5.417, 4.131, 4.828], [6.871, 9.406, 3.562], [11.126, 0.987, 7.971], [9.957, 5.008, 3.035]], "O": [[5.11, 11.071, 6.456], [10.386, 5.536, 8.0], [3.706, 9.837, 4.699], [9.598, 9.85, 10.312], [10.314, 4.291, 10.117], [2.336, 8.991, 7.821], [7.032, 9.455, 4.884], [1.401, 6.62, 7.933], [6.488, 3.619, 5.613], [1.679, 8.825, 3.366], [10.41, 0.794, 6.814], [8.799, 2.62, 5.649], [5.079, 9.14, 9.986], [2.275, 3.272, 3.787], [5.961, 6.656, 9.721], [3.542, 10.348, 2.163], [7.401, 10.002, 7.154], [6.911, 1.457, 4.467], [4.891, 3.464, 3.816], [9.721, 7.198, 9.722], [2.538, 0.14, 6.568], [9.227, 5.975, 3.672], [5.933, 0.193, 8.937], [6.152, 1.873, 1.233], [1.181, 2.814, 10.805], [9.253, 0.381, 4.446], [3.675, 1.814, 2.081], [1.972, 0.535, 0.651], [3.817, 6.826, 6.975], [11.105, 7.454, 4.455], [4.546, 0.227, 0.044], [3.819, 1.297, 4.643], [4.123, 7.921, 2.89], [8.112, 0.708, 0.05], [9.212, 8.671, 3.272], [7.509, 8.454, 10.8], [8.162, 3.168, 0.339], [8.667, 7.731, 5.641], [3.336, 10.954, 9.05], [1.261, 4.272, 8.612], [10.676, 0.929, 0.1], [7.01, 4.919, 1.86], [0.779, 0.01, 8.436], [0.861, 4.874, 6.176], [9.522, 4.473, 1.849], [7.004, 1.541, 6.977], [8.055, 5.258, 8.69], [0.436, 9.767, 5.396], [4.869, 5.36, 5.187], [10.922, 2.147, 8.65], [7.362, 7.688, 7.747], [8.427, 1.663, 2.312], [9.666, 8.053, 1.03], [9.564, 10.349, 1.687], [2.019, 7.747, 5.519], [7.132, 10.594, 2.87], [5.299, 7.582, 0.879], [6.456, 8.347, 2.802], [0.535, 2.256, 2.131], [5.871, 7.577, 5.798], [8.489, 5.586, 11.075], [11.123, 4.499, 3.514], [5.876, 5.576, 7.383], [0.049, 2.155, 4.691]], "P": [[7.573, 1.862, 0.975], [5.127, 6.382, 6.327], [7.297, 2.305, 5.684], [8.179, 4.651, 1.031], [0.63, 5.277, 7.558], [0.937, 8.569, 4.733]], "Si": [[7.98, 0.609, 3.478], [0.303, 3.353, 9.569], [3.785, 11.193, 5.567], [6.39, 0.013, 7.402], [6.907, 6.331, 8.452], [3.274, 9.229, 3.266], [9.119, 8.317, 10.698], [9.478, 7.44, 4.297], [9.516, 11.042, 0.204], [0.808, 1.646, 0.667], [10.03, 1.431, 5.41], [4.733, 10.712, 9.815], [0.694, 3.08, 3.52], [3.645, 2.456, 3.543], [5.977, 7.967, 10.666], [2.357, 7.582, 7.086], [3.484, 0.46, 1.221], [9.452, 5.562, 9.515], [7.346, 8.531, 6.275], [2.202, 10.606, 7.969]]}}, "run_times": ["melt and quench on the learned potential PET-MAD-S 1.6 (with VASP's single points, to correct its pressure), 6 runs (96 to 104 atoms): 6,676 to 11,226 s each on 4 vCPUs (AMD EPYC).", "r²SCAN+rVV10 relaxation in VASP, 6 runs (96 to 104 atoms): 308 to 882 s each on 16 vCPUs (AMD EPYC).", "r²SCAN response to a field in VASP, 4 runs (96 to 104 atoms): 1,134 to 1,656 s each on 16 vCPUs (AMD EPYC, Intel Xeon).", "r²SCAN response to a field in VASP (again, by damped steps, as the Born charges had missed their sum rule), 4 runs (96 to 104 atoms): 1,333 to 2,253 s each on 16 vCPUs (AMD EPYC, Intel Xeon).", "r²SCAN+rVV10 force constants in VASP, 4 runs (96 to 104 atoms): 379 to 780 s each on 16 vCPUs (AMD EPYC, Intel Xeon).", "r²SCAN+rVV10 elastic constants in VASP, 6 runs (96 to 104 atoms): 854 to 1,336 s each on 16 vCPUs (AMD EPYC).", "HSE06 levels in VASP, 4 runs (96 to 104 atoms): 135 to 201 s each on 16 vCPUs (AMD EPYC, Intel Xeon).", "r²SCAN optical spectrum in VASP, 4 runs (96 to 104 atoms): 516 to 748 s each on 16 vCPUs (AMD EPYC, Intel Xeon)."]}